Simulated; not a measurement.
{"material": "amorphous Ta₀.₉Zr₀.₁O₂.₄₅ on 4H-SiC", "family": "amorphous insulators on GaN and silicon carbide", "design": {"channel": "4H-SiC", "host": "Ta", "guest": "Zr", "share": 0.1, "nitrogen": 0}, "what": "one periodic stack of amorphous Ta₀.₉Zr₀.₁O₂.₄₅ and 4H-SiC(0001), with two interfaces", "formula": "Ta24Zr3C120H24O78Si120", "method": "Quenched from the melt with the learned potential PET-MAD, and partly relaxed in r²SCAN with the channel's inner planes held. The barriers use this stack's line-up, HSE06 edges for the channel, and dielectric-dependent PBE0 edges for the vibrating glass. The channel is two mirrored halves, whose backs are capped with hydrogen and face each other across a gap.", "check_against_measurements": {"summary": "Barriers for holes were compared with 18 photoemission values from three groups, mostly of simple oxides on GaN. A change of insulator within one group's values was 0.63 eV off, against 1.03 eV for predicting no change, but among the metal oxides alone it was hardly better than predicting no change. Barriers for electrons failed the same check (1.6 eV off, no better than no change), and oxynitrides, the interface's own dipole and the other properties are unchecked.", "properties": {"barrier for holes": {"bar": "missed, with an error in a change of 0.63 eV, where 0.5 was allowed and predicting no change gives 1.03", "least_change_taken_as_resolved": "0.65 eV"}}, "failed": {"barrier for electrons": "an error in a change of 1.63 eV, against a bar of 0.50 and 1.60 for predicting no change"}}, "caveats": ["The hybrid's gaps of these glasses can miss those of real films by about 2 eV either way. Silica's is 9.9 eV against a measured 8.9 (Afanas'ev and Stesmans, 2000), and MgO's barriers on GaN are 2.3 eV for holes and 0.1 for electrons, against a measured 1.2 and 2.8 (Supardan and colleagues, 2019)."], "caution": "Some of these results are doubtful; see the notes after them.", "quench_ps": 13.8, "barriers_ev": {"electrons": -0.007, "holes": 2.496}, "r2scan_gap_at_one_k_point_ev": 1.869, "largest_force_left_ev_angstrom": 0.077, "structure_from_learned_potential": {"lattice_angstrom": [[9.228, 5.328, 0.0], [-9.228, 5.328, 0.0], [0.0, 0.0, 44.963]], "sites_fractional": [["Si", 0.0023, 0.5054, 0.6094], ["Si", 0.1701, 0.8386, 0.6101], ["Si", 0.0021, 0.0093, 0.6116], ["Si", 0.1657, 0.3382, 0.6101], ["Si", 0.3368, 0.6755, 0.6101], ["Si", 0.3363, 0.1752, 0.6104], ["Si", 0.5005, 0.5093, 0.6104], ["Si", 0.6687, 0.8388, 0.6094], ["Si", 0.501, 0.0062, 0.6077], ["Si", 0.6646, 0.3412, 0.6106], ["Si", 0.8366, 0.6706, 0.6115], ["Si", 0.8346, 0.1749, 0.6087], ["C", 0.1696, 0.6726, 0.5955], ["C", 0.3331, 0.006, 0.5955], ["C", 0.168, 0.1717, 0.5963], ["C", 0.3328, 0.5059, 0.5964], ["C", 0.5025, 0.8389, 0.5949], ["C", 0.5, 0.3415, 0.5958], ["C", 0.6702, 0.6717, 0.5962], ["C", 0.8353, 0.0062, 0.5962], ["C", 0.6678, 0.1744, 0.5959], ["C", 0.8339, 0.504, 0.5961], ["C", 0.0023, 0.8405, 0.5975], ["C", 0.0011, 0.3387, 0.595], ["Si", 0.1674, 0.6677, 0.5537], ["Si", 0.3326, 0.0008, 0.5536], ["Si", 0.1668, 0.1672, 0.5541], ["Si", 0.333, 0.5009, 0.554], ["Si", 0.5002, 0.8338, 0.5533], ["Si", 0.4999, 0.3351, 0.5539], ["Si", 0.6675, 0.667, 0.554], ["Si", 0.8339, 0.0009, 0.5538], ["Si", 0.6671, 0.1684, 0.5536], ["Si", 0.833, 0.5005, 0.554], ["Si", 0.0003, 0.8348, 0.5545], ["Si", 0.0003, 0.3343, 0.5534], ["C", 0.1667, 0.5, 0.5396], ["C", 0.3333, 0.8333, 0.5396], ["C", 0.1667, 1.0, 0.5396], ["C", 0.3333, 0.3333, 0.5396], ["C", 0.5, 0.6667, 0.5396], ["C", 0.5, 0.1667, 0.5396], ["C", 0.6667, 0.5, 0.5396], ["C", 0.8333, 0.8333, 0.5396], ["C", 0.6667, 1.0, 0.5396], ["C", 0.8333, 0.3333, 0.5396], ["C", 0.0, 0.6667, 0.5396], ["C", 0.0, 0.1667, 0.5396], ["Si", 0.1667, 0.5, 0.4975], ["Si", 0.3333, 0.8333, 0.4975], ["Si", 0.1667, 1.0, 0.4975], ["Si", 0.3333, 0.3333, 0.4975], ["Si", 0.5, 0.6667, 0.4975], ["Si", 0.5, 0.1667, 0.4975], ["Si", 0.6667, 0.5, 0.4975], ["Si", 0.8333, 0.8333, 0.4975], ["Si", 0.6667, 1.0, 0.4975], ["Si", 0.8333, 0.3333, 0.4975], ["Si", 0.0, 0.6667, 0.4975], ["Si", 0.0, 0.1667, 0.4975], ["C", 0.1667, 0.6667, 0.4835], ["C", 0.3333, 0.0, 0.4835], ["C", 0.1667, 0.1667, 0.4835], ["C", 0.3333, 0.5, 0.4835], ["C", 0.5, 0.8333, 0.4835], ["C", 0.5, 0.3333, 0.4835], ["C", 0.6667, 0.6667, 0.4835], ["C", 0.8333, 0.0, 0.4835], ["C", 0.6667, 0.1667, 0.4835], ["C", 0.8333, 0.5, 0.4835], ["C", 0.0, 0.8333, 0.4835], ["C", 0.0, 0.3333, 0.4835], ["Si", 0.1667, 0.6667, 0.4415], ["Si", 0.3333, 0.0, 0.4415], ["Si", 0.1667, 0.1667, 0.4415], ["Si", 0.3333, 0.5, 0.4415], ["Si", 0.5, 0.8333, 0.4415], ["Si", 0.5, 0.3333, 0.4415], ["Si", 0.6667, 0.6667, 0.4415], ["Si", 0.8333, 0.0, 0.4415], ["Si", 0.6667, 0.1667, 0.4415], ["Si", 0.8333, 0.5, 0.4415], ["Si", 0.0, 0.8333, 0.4415], ["Si", 0.0, 0.3333, 0.4415], ["C", 1.0, 0.5, 0.4276], ["C", 0.1667, 0.8333, 0.4276], ["C", 0.0, 0.0, 0.4276], ["C", 0.1667, 0.3333, 0.4276], ["C", 0.3333, 0.6667, 0.4276], ["C", 0.3333, 0.1667, 0.4276], ["C", 0.5, 0.5, 0.4276], ["C", 0.6667, 0.8333, 0.4276], ["C", 0.5, 1.0, 0.4276], ["C", 0.6667, 0.3333, 0.4276], ["C", 0.8333, 0.6667, 0.4276], ["C", 0.8333, 0.1667, 0.4276], ["Si", 1.0, 0.5, 0.3855], ["Si", 0.1667, 0.8333, 0.3855], ["Si", 0.0, 0.0, 0.3855], ["Si", 0.1667, 0.3333, 0.3855], ["Si", 0.3333, 0.6667, 0.3855], ["Si", 0.3333, 0.1667, 0.3855], ["Si", 0.5, 0.5, 0.3855], ["Si", 0.6667, 0.8333, 0.3855], ["Si", 0.5, 1.0, 0.3855], ["Si", 0.6667, 0.3333, 0.3855], ["Si", 0.8333, 0.6667, 0.3855], ["Si", 0.8333, 0.1667, 0.3855], ["C", 0.1667, 0.6667, 0.3715], ["C", 0.3333, 0.0, 0.3715], ["C", 0.1667, 0.1667, 0.3715], ["C", 0.3333, 0.5, 0.3715], ["C", 0.5, 0.8333, 0.3715], ["C", 0.5, 0.3333, 0.3715], ["C", 0.6667, 0.6667, 0.3715], ["C", 0.8333, 0.0, 0.3715], ["C", 0.6667, 0.1667, 0.3715], ["C", 0.8333, 0.5, 0.3715], ["C", 0.0, 0.8333, 0.3715], ["C", 0.0, 0.3333, 0.3715], ["H", 0.1667, 0.6667, 0.3477], ["H", 0.3333, 0.0, 0.3477], ["H", 0.1667, 0.1667, 0.3477], ["H", 0.3333, 0.5, 0.3477], ["H", 0.5, 0.8333, 0.3477], ["H", 0.5, 0.3333, 0.3477], ["H", 0.6667, 0.6667, 0.3477], ["H", 0.8333, 0.0, 0.3477], ["H", 0.6667, 0.1667, 0.3477], ["H", 0.8333, 0.5, 0.3477], ["H", 0.0, 0.8333, 0.3477], ["H", 0.0, 0.3333, 0.3477], ["Si", 0.9975, 0.5039, 0.999], ["Si", 0.1658, 0.8342, 0.9993], ["Si", 0.9978, 0.0025, 0.0003], ["Si", 0.1675, 0.3343, 0.0002], ["Si", 0.3303, 0.6646, 0.0007], ["Si", 0.3285, 0.165, 0.9999], ["Si", 0.4985, 0.5034, 0.9998], ["Si", 0.6655, 0.8329, 0.0025], ["Si", 0.4967, 0.999, 0.0005], ["Si", 0.6651, 0.3349, 0.9949], ["Si", 0.8275, 0.6663, 0.0015], ["Si", 0.8309, 0.1653, 0.0001], ["C", 0.1645, 0.6674, 0.0138], ["C", 0.3307, 0.0009, 0.0145], ["C", 0.1642, 0.1669, 0.0143], ["C", 0.3318, 0.4993, 0.0146], ["C", 0.4975, 0.8323, 0.0143], ["C", 0.4982, 0.3338, 0.0118], ["C", 0.6623, 0.6657, 0.0157], ["C", 0.8325, 0.0009, 0.0151], ["C", 0.6654, 0.169, 0.0126], ["C", 0.8299, 0.499, 0.0132], ["C", 0.9982, 0.8347, 0.0132], ["C", 0.9989, 0.3353, 0.0125], ["Si", 0.166, 0.6668, 0.0558], ["Si", 0.3328, 0.0003, 0.056], ["Si", 0.1664, 0.1667, 0.0561], ["Si", 0.3333, 0.4997, 0.0562], ["Si", 0.4993, 0.8331, 0.0562], ["Si", 0.5003, 0.3333, 0.0549], ["Si", 0.6655, 0.666, 0.0567], ["Si", 0.8335, 0.0003, 0.0565], ["Si", 0.6666, 0.168, 0.0551], ["Si", 0.8323, 0.499, 0.0553], ["Si", 0.0, 0.8338, 0.0557], ["Si", 0.9998, 0.334, 0.0554], ["C", 0.1667, 0.5, 0.0699], ["C", 0.3333, 0.8333, 0.0699], ["C", 0.1667, 1.0, 0.0699], ["C", 0.3333, 0.3333, 0.0699], ["C", 0.5, 0.6667, 0.0699], ["C", 0.5, 0.1667, 0.0699], ["C", 0.6667, 0.5, 0.0699], ["C", 0.8333, 0.8333, 0.0699], ["C", 0.6667, 1.0, 0.0699], ["C", 0.8333, 0.3333, 0.0699], ["C", 0.0, 0.6667, 0.0699], ["C", 0.0, 0.1667, 0.0699], ["Si", 0.1667, 0.5, 0.112], ["Si", 0.3333, 0.8333, 0.112], ["Si", 0.1667, 1.0, 0.112], ["Si", 0.3333, 0.3333, 0.112], ["Si", 0.5, 0.6667, 0.112], ["Si", 0.5, 0.1667, 0.112], ["Si", 0.6667, 0.5, 0.112], ["Si", 0.8333, 0.8333, 0.112], ["Si", 0.6667, 1.0, 0.112], ["Si", 0.8333, 0.3333, 0.112], ["Si", 0.0, 0.6667, 0.112], ["Si", 0.0, 0.1667, 0.112], ["C", 0.1667, 0.6667, 0.126], ["C", 0.3333, 0.0, 0.126], ["C", 0.1667, 0.1667, 0.126], ["C", 0.3333, 0.5, 0.126], ["C", 0.5, 0.8333, 0.126], ["C", 0.5, 0.3333, 0.126], ["C", 0.6667, 0.6667, 0.126], ["C", 0.8333, 0.0, 0.126], ["C", 0.6667, 0.1667, 0.126], ["C", 0.8333, 0.5, 0.126], ["C", 0.0, 0.8333, 0.126], ["C", 0.0, 0.3333, 0.126], ["Si", 0.1667, 0.6667, 0.168], ["Si", 0.3333, 0.0, 0.168], ["Si", 0.1667, 0.1667, 0.168], ["Si", 0.3333, 0.5, 0.168], ["Si", 0.5, 0.8333, 0.168], ["Si", 0.5, 0.3333, 0.168], ["Si", 0.6667, 0.6667, 0.168], ["Si", 0.8333, 0.0, 0.168], ["Si", 0.6667, 0.1667, 0.168], ["Si", 0.8333, 0.5, 0.168], ["Si", 0.0, 0.8333, 0.168], ["Si", 0.0, 0.3333, 0.168], ["C", 1.0, 0.5, 0.1819], ["C", 0.1667, 0.8333, 0.1819], ["C", 0.0, 0.0, 0.1819], ["C", 0.1667, 0.3333, 0.1819], ["C", 0.3333, 0.6667, 0.1819], ["C", 0.3333, 0.1667, 0.1819], ["C", 0.5, 0.5, 0.1819], ["C", 0.6667, 0.8333, 0.1819], ["C", 0.5, 1.0, 0.1819], ["C", 0.6667, 0.3333, 0.1819], ["C", 0.8333, 0.6667, 0.1819], ["C", 0.8333, 0.1667, 0.1819], ["Si", 1.0, 0.5, 0.224], ["Si", 0.1667, 0.8333, 0.224], ["Si", 0.0, 0.0, 0.224], ["Si", 0.1667, 0.3333, 0.224], ["Si", 0.3333, 0.6667, 0.224], ["Si", 0.3333, 0.1667, 0.224], ["Si", 0.5, 0.5, 0.224], ["Si", 0.6667, 0.8333, 0.224], ["Si", 0.5, 1.0, 0.224], ["Si", 0.6667, 0.3333, 0.224], ["Si", 0.8333, 0.6667, 0.224], ["Si", 0.8333, 0.1667, 0.224], ["C", 0.1667, 0.6667, 0.238], ["C", 0.3333, 0.0, 0.238], ["C", 0.1667, 0.1667, 0.238], ["C", 0.3333, 0.5, 0.238], ["C", 0.5, 0.8333, 0.238], ["C", 0.5, 0.3333, 0.238], ["C", 0.6667, 0.6667, 0.238], ["C", 0.8333, 0.0, 0.238], ["C", 0.6667, 0.1667, 0.238], ["C", 0.8333, 0.5, 0.238], ["C", 0.0, 0.8333, 0.238], ["C", 0.0, 0.3333, 0.238], ["H", 0.1667, 0.6667, 0.2618], ["H", 0.3333, 0.0, 0.2618], ["H", 0.1667, 0.1667, 0.2618], ["H", 0.3333, 0.5, 0.2618], ["H", 0.5, 0.8333, 0.2618], ["H", 0.5, 0.3333, 0.2618], ["H", 0.6667, 0.6667, 0.2618], ["H", 0.8333, 0.0, 0.2618], ["H", 0.6667, 0.1667, 0.2618], ["H", 0.8333, 0.5, 0.2618], ["H", 0.0, 0.8333, 0.2618], ["H", 0.0, 0.3333, 0.2618], ["O", 0.0004, 0.0332, 0.6486], ["O", 0.5288, 0.0156, 0.8052], ["O", 0.9454, 0.237, 0.8009], ["Zr", 0.6814, 0.0859, 0.7203], ["O", 0.5163, 0.2461, 0.7574], ["O", 0.3762, 0.4087, 0.7596], ["Ta", 0.0816, 0.8939, 0.7417], ["O", 0.8451, 0.3461, 0.9065], ["O", 0.538, 0.71, 0.755], ["Ta", 0.9836, 0.5276, 0.9204], ["O", 0.3366, 0.7302, 0.7938], ["Zr", 0.9995, 0.6548, 0.674], ["O", 0.0148, 0.8888, 0.8656], ["O", 0.9957, 0.5144, 0.9624], ["Ta", 0.5342, 0.5603, 0.7335], ["O", 0.5209, 0.8701, 0.6914], ["O", 0.4934, 0.9532, 0.7447], ["O", 0.8288, 0.1414, 0.9638], ["O", 0.1477, 0.5037, 0.8198], ["Ta", 0.5194, 0.6895, 0.6727], ["O", 0.8466, 0.0751, 0.7015], ["O", 0.6601, 0.8304, 0.6456], ["O", 0.0726, 0.6878, 0.8933], ["O", 0.741, 0.0032, 0.7673], ["O", 0.3266, 0.0186, 0.8524], ["O", 0.1643, 0.5178, 0.9157], ["Ta", 0.5194, 0.1555, 0.834], ["O", 0.4976, 0.1571, 0.9181], ["Ta", 0.3945, 0.6334, 0.823], ["O", 0.357, 0.6983, 0.6468], ["O", 0.8894, 0.9707, 0.8232], ["O", 0.1387, 0.1823, 0.7907], ["O", 0.1454, 0.3259, 0.646], ["O", 0.4975, 0.5355, 0.6466], ["O", 0.3885, 0.1979, 0.8102], ["O", 0.974, 0.508, 0.7061], ["Ta", 0.1655, 0.1563, 0.9338], ["O", 0.185, 0.3335, 0.9637], ["Ta", 0.9833, 0.1796, 0.6705], ["Ta", 0.3464, 0.2292, 0.7712], ["O", 0.9452, 0.9205, 0.7618], ["O", 0.5623, 0.4534, 0.9097], ["O", 0.0094, 0.5161, 0.6453], ["O", 0.2156, 0.7132, 0.696], ["O", 0.1741, 0.8388, 0.9633], ["O", 0.6675, 0.3428, 0.9591], ["O", 0.816, 0.5602, 0.9184], ["O", 0.6066, 0.2889, 0.8666], ["O", 0.8017, 0.6653, 0.9662], ["O", 0.2287, 0.0858, 0.7419], ["Ta", 0.1299, 0.3137, 0.8205], ["O", 0.4802, 0.9864, 0.9651], ["O", 0.6681, 0.3061, 0.8077], ["O", 0.2736, 0.3304, 0.914], ["Ta", 0.4995, 0.2449, 0.6776], ["O", 0.0874, 0.3261, 0.7024], ["Ta", 0.6767, 0.6268, 0.933], ["Zr", 0.3378, 0.9719, 0.9348], ["O", 0.1299, 0.7403, 0.8298], ["O", 0.6446, 0.3432, 0.6466], ["O", 0.3655, 0.5708, 0.7051], ["O", 0.6796, 0.8372, 0.9661], ["O", 0.8542, 0.669, 0.6475], ["O", 0.5721, 0.0291, 0.8599], ["O", 0.3487, 0.8641, 0.8973], ["Ta", 0.5324, 0.8818, 0.7781], ["O", 0.3505, 0.1891, 0.6465], ["O", 0.4916, 0.3753, 0.7027], ["O", 0.6443, 0.9795, 0.9179], ["O", 0.9973, 0.0215, 0.9632], ["O", 0.0115, 0.8102, 0.7061], ["Ta", 0.1523, 0.5176, 0.7146], ["O", 0.1783, 0.8285, 0.6472], ["O", 0.9712, 0.0901, 0.9089], ["O", 0.0582, 0.2038, 0.8548], ["Ta", 0.323, 0.5191, 0.9335], ["O", 0.3636, 0.038, 0.6928], ["O", 0.7767, 0.266, 0.7487], ["Ta", 0.9145, 0.0521, 0.7869], ["O", 0.8455, 0.1849, 0.6456], ["O", 0.3234, 0.6433, 0.9648], ["Ta", 0.7998, 0.9856, 0.938], ["Ta", 0.5318, 0.8783, 0.8836], ["O", 0.6398, 0.2057, 0.6953], ["O", 0.147, 0.5362, 0.7563], ["O", 0.4025, 0.7004, 0.8608], ["Ta", 0.7193, 0.3777, 0.769], ["O", 0.9119, 0.5304, 0.7854], ["O", 0.3031, 0.1478, 0.963], ["O", 0.4895, 0.0068, 0.6436], ["O", 0.1422, 0.7954, 0.7667], ["Ta", 0.3627, 0.8827, 0.6744], ["Ta", 0.9248, 0.9991, 0.8674], ["Ta", 0.1688, 0.8427, 0.8651], ["O", 0.194, 0.0252, 0.9122], ["Ta", 0.1082, 0.6295, 0.7907], ["O", 0.6782, 0.5268, 0.7525], ["Ta", 0.6486, 0.335, 0.9091], ["O", 0.5775, 0.7606, 0.8115], ["O", 0.3414, 0.4334, 0.8238], ["O", 0.5021, 0.5244, 0.963], ["O", 0.496, 0.66, 0.9154], ["O", 0.6464, 0.6809, 0.7007], ["O", 0.7936, 0.8155, 0.9177], ["O", 0.7275, 0.9024, 0.8701]]}, "structure_after_r2scan": {"lattice_angstrom": [[9.228, 5.328, 0.0], [-9.228, 5.328, 0.0], [0.0, 0.0, 44.963]], "sites_fractional": [["Si", 0.0017, 0.5007, 0.6089], ["Si", 0.1693, 0.8336, 0.6098], ["Si", 0.0015, 0.004, 0.6107], ["Si", 0.1647, 0.3334, 0.6096], ["Si", 0.3364, 0.6706, 0.6095], ["Si", 0.3355, 0.1699, 0.6101], ["Si", 0.4997, 0.5039, 0.6096], ["Si", 0.6678, 0.8336, 0.6093], ["Si", 0.5002, 0.0016, 0.6076], ["Si", 0.6645, 0.336, 0.6102], ["Si", 0.8362, 0.666, 0.6111], ["Si", 0.834, 0.1701, 0.6084], ["C", 0.169, 0.6684, 0.5954], ["C", 0.3326, 0.0016, 0.5954], ["C", 0.1681, 0.1678, 0.5961], ["C", 0.332, 0.5014, 0.5962], ["C", 0.5023, 0.8354, 0.5949], ["C", 0.4997, 0.3369, 0.5958], ["C", 0.6698, 0.6675, 0.5961], ["C", 0.8342, 0.0015, 0.5961], ["C", 0.6671, 0.1698, 0.5959], ["C", 0.8332, 0.4997, 0.5959], ["C", 0.0018, 0.836, 0.5973], ["C", 0.0003, 0.3346, 0.5948], ["Si", 0.1674, 0.667, 0.5535], ["Si", 0.3324, 1.0, 0.5535], ["Si", 0.1669, 0.1666, 0.5539], ["Si", 0.3327, 0.5, 0.5538], ["Si", 0.5003, 0.8334, 0.5533], ["Si", 0.4999, 0.3342, 0.5538], ["Si", 0.6675, 0.6664, 0.5539], ["Si", 0.8335, 1.0, 0.5537], ["Si", 0.667, 0.1676, 0.5535], ["Si", 0.8327, 0.4996, 0.5539], ["Si", 0.0003, 0.834, 0.5543], ["Si", 0.0001, 0.3336, 0.5533], ["C", 0.1667, 0.5, 0.5396], ["C", 0.3333, 0.8333, 0.5396], ["C", 0.1667, 1.0, 0.5396], ["C", 0.3333, 0.3333, 0.5396], ["C", 0.5, 0.6667, 0.5396], ["C", 0.5, 0.1667, 0.5396], ["C", 0.6667, 0.5, 0.5396], ["C", 0.8333, 0.8333, 0.5396], ["C", 0.6667, 1.0, 0.5396], ["C", 0.8333, 0.3333, 0.5396], ["C", 0.0, 0.6667, 0.5396], ["C", 0.0, 0.1667, 0.5396], ["Si", 0.1667, 0.5, 0.4975], ["Si", 0.3333, 0.8333, 0.4975], ["Si", 0.1667, 1.0, 0.4975], ["Si", 0.3333, 0.3333, 0.4975], ["Si", 0.5, 0.6667, 0.4975], ["Si", 0.5, 0.1667, 0.4975], ["Si", 0.6667, 0.5, 0.4975], ["Si", 0.8333, 0.8333, 0.4975], ["Si", 0.6667, 1.0, 0.4975], ["Si", 0.8333, 0.3333, 0.4975], ["Si", 0.0, 0.6667, 0.4975], ["Si", 0.0, 0.1667, 0.4975], ["C", 0.1667, 0.6667, 0.4835], ["C", 0.3333, 0.0, 0.4835], ["C", 0.1667, 0.1667, 0.4835], ["C", 0.3333, 0.5, 0.4835], ["C", 0.5, 0.8333, 0.4835], ["C", 0.5, 0.3333, 0.4835], ["C", 0.6667, 0.6667, 0.4835], ["C", 0.8333, 0.0, 0.4835], ["C", 0.6667, 0.1667, 0.4835], ["C", 0.8333, 0.5, 0.4835], ["C", 0.0, 0.8333, 0.4835], ["C", 0.0, 0.3333, 0.4835], ["Si", 0.1667, 0.6667, 0.4415], ["Si", 0.3333, 0.0, 0.4415], ["Si", 0.1667, 0.1667, 0.4415], ["Si", 0.3333, 0.5, 0.4415], ["Si", 0.5, 0.8333, 0.4415], ["Si", 0.5, 0.3333, 0.4415], ["Si", 0.6667, 0.6667, 0.4415], ["Si", 0.8333, 0.0, 0.4415], ["Si", 0.6667, 0.1667, 0.4415], ["Si", 0.8333, 0.5, 0.4415], ["Si", 0.0, 0.8333, 0.4415], ["Si", 0.0, 0.3333, 0.4415], ["C", 1.0, 0.5, 0.4276], ["C", 0.1667, 0.8333, 0.4276], ["C", 0.0, 0.0, 0.4276], ["C", 0.1667, 0.3333, 0.4276], ["C", 0.3333, 0.6667, 0.4276], ["C", 0.3333, 0.1667, 0.4276], ["C", 0.5, 0.5, 0.4276], ["C", 0.6667, 0.8333, 0.4276], ["C", 0.5, 1.0, 0.4276], ["C", 0.6667, 0.3333, 0.4276], ["C", 0.8333, 0.6667, 0.4276], ["C", 0.8333, 0.1667, 0.4276], ["Si", 1.0, 0.5, 0.3855], ["Si", 0.1667, 0.8333, 0.3855], ["Si", 0.0, 0.0, 0.3855], ["Si", 0.1667, 0.3333, 0.3855], ["Si", 0.3333, 0.6667, 0.3855], ["Si", 0.3333, 0.1667, 0.3855], ["Si", 0.5, 0.5, 0.3855], ["Si", 0.6667, 0.8333, 0.3855], ["Si", 0.5, 1.0, 0.3855], ["Si", 0.6667, 0.3333, 0.3855], ["Si", 0.8333, 0.6667, 0.3855], ["Si", 0.8333, 0.1667, 0.3855], ["C", 0.1667, 0.6667, 0.3715], ["C", 0.3333, 0.0, 0.3715], ["C", 0.1667, 0.1667, 0.3715], ["C", 0.3333, 0.5, 0.3715], ["C", 0.5, 0.8333, 0.3715], ["C", 0.5, 0.3333, 0.3715], ["C", 0.6667, 0.6667, 0.3715], ["C", 0.8333, 0.0, 0.3715], ["C", 0.6667, 0.1667, 0.3715], ["C", 0.8333, 0.5, 0.3715], ["C", 0.0, 0.8333, 0.3715], ["C", 0.0, 0.3333, 0.3715], ["H", 0.1667, 0.6667, 0.3477], ["H", 0.3333, 0.0, 0.3477], ["H", 0.1667, 0.1667, 0.3477], ["H", 0.3333, 0.5, 0.3477], ["H", 0.5, 0.8333, 0.3477], ["H", 0.5, 0.3333, 0.3477], ["H", 0.6667, 0.6667, 0.3477], ["H", 0.8333, 0.0, 0.3477], ["H", 0.6667, 0.1667, 0.3477], ["H", 0.8333, 0.5, 0.3477], ["H", 0.0, 0.8333, 0.3477], ["H", 0.0, 0.3333, 0.3477], ["Si", 0.9988, 0.5011, 0.9993], ["Si", 0.1663, 0.8312, 0.9993], ["Si", 0.9995, 0.0007, 0.0007], ["Si", 0.1691, 0.3325, 0.0002], ["Si", 0.3313, 0.662, 0.0004], ["Si", 0.3295, 0.1625, 0.0001], ["Si", 0.4999, 0.5012, 0.9997], ["Si", 0.6668, 0.8301, 0.0021], ["Si", 0.4977, 0.9965, 0.0003], ["Si", 0.666, 0.332, 0.9952], ["Si", 0.8288, 0.6641, 0.0013], ["Si", 0.8316, 0.1633, 0.0002], ["C", 0.1658, 0.6651, 0.0137], ["C", 0.3318, 0.9985, 0.0142], ["C", 0.1657, 0.1654, 0.0144], ["C", 0.3333, 0.4978, 0.0145], ["C", 0.4989, 0.8302, 0.0139], ["C", 0.4994, 0.3318, 0.0115], ["C", 0.6639, 0.6639, 0.0154], ["C", 0.833, 0.9987, 0.0149], ["C", 0.666, 0.1667, 0.0124], ["C", 0.8308, 0.497, 0.013], ["C", 0.999, 0.8325, 0.0131], ["C", 0.9999, 0.3329, 0.0124], ["Si", 0.1664, 0.6664, 0.0557], ["Si", 0.3329, 0.9998, 0.0559], ["Si", 0.1666, 0.1664, 0.0562], ["Si", 0.3335, 0.4995, 0.0561], ["Si", 0.4996, 0.8325, 0.056], ["Si", 0.5003, 0.333, 0.0549], ["Si", 0.6656, 0.6657, 0.0566], ["Si", 0.8333, 0.9998, 0.0565], ["Si", 0.6665, 0.1674, 0.0552], ["Si", 0.8323, 0.4986, 0.0553], ["Si", 0.0001, 0.8333, 0.0557], ["Si", 1.0, 0.3334, 0.0554], ["C", 0.1667, 0.5, 0.0699], ["C", 0.3333, 0.8333, 0.0699], ["C", 0.1667, 1.0, 0.0699], ["C", 0.3333, 0.3333, 0.0699], ["C", 0.5, 0.6667, 0.0699], ["C", 0.5, 0.1667, 0.0699], ["C", 0.6667, 0.5, 0.0699], ["C", 0.8333, 0.8333, 0.0699], ["C", 0.6667, 1.0, 0.0699], ["C", 0.8333, 0.3333, 0.0699], ["C", 0.0, 0.6667, 0.0699], ["C", 0.0, 0.1667, 0.0699], ["Si", 0.1667, 0.5, 0.112], ["Si", 0.3333, 0.8333, 0.112], ["Si", 0.1667, 1.0, 0.112], ["Si", 0.3333, 0.3333, 0.112], ["Si", 0.5, 0.6667, 0.112], ["Si", 0.5, 0.1667, 0.112], ["Si", 0.6667, 0.5, 0.112], ["Si", 0.8333, 0.8333, 0.112], ["Si", 0.6667, 1.0, 0.112], ["Si", 0.8333, 0.3333, 0.112], ["Si", 0.0, 0.6667, 0.112], ["Si", 0.0, 0.1667, 0.112], ["C", 0.1667, 0.6667, 0.126], ["C", 0.3333, 0.0, 0.126], ["C", 0.1667, 0.1667, 0.126], ["C", 0.3333, 0.5, 0.126], ["C", 0.5, 0.8333, 0.126], ["C", 0.5, 0.3333, 0.126], ["C", 0.6667, 0.6667, 0.126], ["C", 0.8333, 0.0, 0.126], ["C", 0.6667, 0.1667, 0.126], ["C", 0.8333, 0.5, 0.126], ["C", 0.0, 0.8333, 0.126], ["C", 0.0, 0.3333, 0.126], ["Si", 0.1667, 0.6667, 0.168], ["Si", 0.3333, 0.0, 0.168], ["Si", 0.1667, 0.1667, 0.168], ["Si", 0.3333, 0.5, 0.168], ["Si", 0.5, 0.8333, 0.168], ["Si", 0.5, 0.3333, 0.168], ["Si", 0.6667, 0.6667, 0.168], ["Si", 0.8333, 0.0, 0.168], ["Si", 0.6667, 0.1667, 0.168], ["Si", 0.8333, 0.5, 0.168], ["Si", 0.0, 0.8333, 0.168], ["Si", 0.0, 0.3333, 0.168], ["C", 1.0, 0.5, 0.1819], ["C", 0.1667, 0.8333, 0.1819], ["C", 0.0, 0.0, 0.1819], ["C", 0.1667, 0.3333, 0.1819], ["C", 0.3333, 0.6667, 0.1819], ["C", 0.3333, 0.1667, 0.1819], ["C", 0.5, 0.5, 0.1819], ["C", 0.6667, 0.8333, 0.1819], ["C", 0.5, 1.0, 0.1819], ["C", 0.6667, 0.3333, 0.1819], ["C", 0.8333, 0.6667, 0.1819], ["C", 0.8333, 0.1667, 0.1819], ["Si", 1.0, 0.5, 0.224], ["Si", 0.1667, 0.8333, 0.224], ["Si", 0.0, 0.0, 0.224], ["Si", 0.1667, 0.3333, 0.224], ["Si", 0.3333, 0.6667, 0.224], ["Si", 0.3333, 0.1667, 0.224], ["Si", 0.5, 0.5, 0.224], ["Si", 0.6667, 0.8333, 0.224], ["Si", 0.5, 1.0, 0.224], ["Si", 0.6667, 0.3333, 0.224], ["Si", 0.8333, 0.6667, 0.224], ["Si", 0.8333, 0.1667, 0.224], ["C", 0.1667, 0.6667, 0.238], ["C", 0.3333, 0.0, 0.238], ["C", 0.1667, 0.1667, 0.238], ["C", 0.3333, 0.5, 0.238], ["C", 0.5, 0.8333, 0.238], ["C", 0.5, 0.3333, 0.238], ["C", 0.6667, 0.6667, 0.238], ["C", 0.8333, 0.0, 0.238], ["C", 0.6667, 0.1667, 0.238], ["C", 0.8333, 0.5, 0.238], ["C", 0.0, 0.8333, 0.238], ["C", 0.0, 0.3333, 0.238], ["H", 0.1667, 0.6667, 0.2618], ["H", 0.3333, 0.0, 0.2618], ["H", 0.1667, 0.1667, 0.2618], ["H", 0.3333, 0.5, 0.2618], ["H", 0.5, 0.8333, 0.2618], ["H", 0.5, 0.3333, 0.2618], ["H", 0.6667, 0.6667, 0.2618], ["H", 0.8333, 0.0, 0.2618], ["H", 0.6667, 0.1667, 0.2618], ["H", 0.8333, 0.5, 0.2618], ["H", 0.0, 0.8333, 0.2618], ["H", 0.0, 0.3333, 0.2618], ["O", 0.9992, 0.0232, 0.6477], ["O", 0.5302, 0.9902, 0.8059], ["O", 0.947, 0.2088, 0.8006], ["Zr", 0.6762, 0.0597, 0.7192], ["O", 0.5163, 0.2234, 0.7586], ["O", 0.3793, 0.3871, 0.7594], ["Ta", 0.0879, 0.8738, 0.7421], ["O", 0.8453, 0.335, 0.9076], ["O", 0.5412, 0.6863, 0.7546], ["Ta", 0.9842, 0.5179, 0.921], ["O", 0.3373, 0.7031, 0.7938], ["Zr", 0.9969, 0.6434, 0.6736], ["O", 0.0155, 0.8655, 0.8651], ["O", 0.9975, 0.5075, 0.9627], ["Ta", 0.539, 0.5384, 0.7333], ["O", 0.5195, 0.8576, 0.691], ["O", 0.4944, 0.9275, 0.7455], ["O", 0.8296, 0.1402, 0.9637], ["O", 0.1456, 0.4766, 0.8194], ["Ta", 0.5181, 0.6754, 0.6724], ["O", 0.8465, 0.0603, 0.7007], ["O", 0.6581, 0.8197, 0.6456], ["O", 0.0798, 0.6726, 0.8925], ["O", 0.742, 0.9724, 0.7685], ["O", 0.3291, 0.9956, 0.8522], ["O", 0.1659, 0.5051, 0.9158], ["Ta", 0.5272, 0.1375, 0.8353], ["O", 0.4933, 0.1504, 0.9181], ["Ta", 0.3911, 0.6058, 0.8236], ["O", 0.3568, 0.69, 0.6464], ["O", 0.886, 0.9403, 0.8248], ["O", 0.1414, 0.1552, 0.7928], ["O", 0.1426, 0.3175, 0.6456], ["O", 0.4948, 0.5238, 0.6461], ["O", 0.3983, 0.182, 0.8117], ["O", 0.9736, 0.4948, 0.7057], ["Ta", 0.1696, 0.1505, 0.9339], ["O", 0.1889, 0.3313, 0.9636], ["Ta", 0.9827, 0.1681, 0.6695], ["Ta", 0.3476, 0.2099, 0.773], ["O", 0.9498, 0.8924, 0.7635], ["O", 0.5731, 0.4523, 0.9095], ["O", 0.0094, 0.5085, 0.6449], ["O", 0.2147, 0.6983, 0.6953], ["O", 0.1734, 0.8329, 0.9631], ["O", 0.6681, 0.3361, 0.9589], ["O", 0.8253, 0.558, 0.9185], ["O", 0.6106, 0.2724, 0.8675], ["O", 0.8045, 0.6603, 0.9658], ["O", 0.233, 0.0666, 0.7438], ["Ta", 0.1253, 0.2847, 0.8221], ["O", 0.4832, 0.9826, 0.9646], ["O", 0.6746, 0.2793, 0.8079], ["O", 0.2818, 0.3252, 0.9141], ["Ta", 0.4991, 0.2273, 0.6768], ["O", 0.0879, 0.3119, 0.702], ["Ta", 0.6822, 0.6264, 0.9326], ["Zr", 0.3374, 0.9622, 0.935], ["O", 0.1278, 0.7166, 0.8285], ["O", 0.6446, 0.3323, 0.6465], ["O", 0.3637, 0.5563, 0.7039], ["O", 0.685, 0.8307, 0.9654], ["O", 0.8542, 0.6614, 0.6472], ["O", 0.5762, 0.0098, 0.8606], ["O", 0.3545, 0.8502, 0.899], ["Ta", 0.5348, 0.8584, 0.7791], ["O", 0.3494, 0.1784, 0.6464], ["O", 0.4924, 0.3572, 0.7023], ["O", 0.6533, 0.9724, 0.917], ["O", 0.9999, 0.0195, 0.9634], ["O", 0.0169, 0.8007, 0.7059], ["Ta", 0.1519, 0.5022, 0.7139], ["O", 0.1773, 0.8199, 0.647], ["O", 0.9731, 0.083, 0.9095], ["O", 0.0479, 0.1705, 0.8559], ["Ta", 0.3252, 0.5118, 0.9339], ["O", 0.3579, 0.0212, 0.6928], ["O", 0.7749, 0.2401, 0.7483], ["Ta", 0.915, 0.0208, 0.7885], ["O", 0.8446, 0.176, 0.6454], ["O", 0.3261, 0.64, 0.9644], ["Ta", 0.8066, 0.9864, 0.9389], ["Ta", 0.5303, 0.8572, 0.8845], ["O", 0.6364, 0.1827, 0.6948], ["O", 0.1471, 0.5125, 0.7558], ["O", 0.3971, 0.6836, 0.8605], ["Ta", 0.7196, 0.3512, 0.7689], ["O", 0.9131, 0.5049, 0.7848], ["O", 0.3043, 0.1425, 0.9632], ["O", 0.4875, 0.0001, 0.6438], ["O", 0.1443, 0.768, 0.766], ["Ta", 0.3594, 0.8685, 0.6738], ["Ta", 0.9168, 0.9676, 0.87], ["Ta", 0.1685, 0.8208, 0.8634], ["O", 0.1941, 0.018, 0.9124], ["Ta", 0.109, 0.6028, 0.7901], ["O", 0.6815, 0.5034, 0.7517], ["Ta", 0.6509, 0.3253, 0.9108], ["O", 0.5739, 0.7278, 0.8114], ["O", 0.3367, 0.4046, 0.8249], ["O", 0.5048, 0.5203, 0.9626], ["O", 0.501, 0.6566, 0.9151], ["O", 0.6438, 0.66, 0.6998], ["O", 0.8049, 0.8142, 0.9162], ["O", 0.7193, 0.8731, 0.869]]}, "definitions": "The barrier for holes is the channel's valence edge less the insulator's, and that for electrons is the insulator's conduction edge less the channel's. By our own rule, the glass's valence edge passes over one filled level for every 20 anions, which in oxides usually puts it 0.2 to 0.7 eV under the highest, and with nitrogen can put it further. Its conduction edge passes over up to as many empty levels that are spread over fewer than ten atoms.", "notes_on_the_results": {"known_limit": "Against 12 measured cases on GaN and SiC, ten of this method's conduction edges were within about 0.8 eV, as often high as low. MgO's was about 3 eV too low, and that of an oxide of Al and Ti 1.5 eV too high. So a change in the barrier for electrons between insulators was no better than predicting none. "}, "run_times": ["r²SCAN and HSE06 on the channel's crystal (8 atoms): 8 s on 16 vCPUs (Intel Xeon).", "melt, quench and vibrations of the glass with PET-MAD, 6 runs (100 atoms): 765 to 1,054 s each on 4 vCPUs (Intel Xeon).", "r²SCAN relaxation of the glass in the DFT code, 6 runs (100 atoms): 142 to 385 s each on 16 vCPUs (AMD EPYC, Intel Xeon).", "levels of the glass in the DFT code, once with HSE06 and twice with dielectric-dependent PBE0, 6 runs (100 atoms): 244 to 753 s each on 16 vCPUs (AMD EPYC, Intel Xeon).", "melt and quench of the insulator on the channel with PET-MAD, 10 runs (273 atoms): 821 to 1,779 s each on 16 vCPUs (AMD EPYC, Intel Xeon).", "r²SCAN relaxation of the stack in the DFT code, 10 runs (369 atoms): 221 to 533 s each on 16 vCPUs (AMD EPYC, Intel Xeon)."]}